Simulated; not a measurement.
{"formula": "YFeB", "space_group": "P4/nmm", "property": "relaxed structure and formation energy", "method": {"name": "r²SCAN+rVV10", "program": "dft", "known_error": "On layered crystals in our tests, it missed measured formation enthalpies by 0.08 eV per atom and volumes by 1.9% on average. Its competing phases and elements may have used any of our builds. Put on one zero, their energies agreed within 0.13 meV per atom in nine of ten, but about one magnetic run in fifty ended in another state."}, "notes": ["A learned potential took the relaxation's first steps, and DFT finished it. No distortion of lower symmetry was looked for, except any that an order of spins or orbitals brings, so the crystal may be unstable against one.", "The hull is built from a list of measured and predicted phases of these elements, in the same method. Most of those were relaxed by a learned potential and then loosely by DFT, which in a few left the potential's cell as it was.", "In our tests the cohesive energies of 22 transition metals missed by 0.4 eV per atom on average, and a compound carries its elements' errors in proportion.", "The states at the Fermi level are averaged over about 0.1 eV.", "Our list of phases has no other structure of this formula, so none was compared.", "r²SCAN puts the magnetic metals Cr, Fe and Co too low in energy beside many of their compounds, so one that has been made can seem unstable, most of all where that element is among its competing phases. In our tests, the formation energies of CoSb, Co₂P, Zr₂Co, HfCo₂, FeGe, FeSi and Cr₃Si lay about 0.1 to 0.2 eV per atom above measured ones, but those of Pt's alloys with Cr or Fe (CrPt₃, FePt, FePt₃ and Fe₃Pt) lay about as far below.", "r²SCAN+rVV10 can give a metal moments that are too large, or that the real one lacks, and can choose the wrong order."], "caution": "Some of these results are doubtful; see the notes after them.", "values": {"formation_energy_eV_per_atom": -0.319, "energy_above_hull_meV_per_atom": 19, "cohesive_energy_eV_per_atom": 5.51, "band_gap_eV": 0.0, "states_at_fermi_level_per_eV_per_atom": 0.58, "unenhanced_sommerfeld_coefficient_mJ_per_K2_per_mol_of_atoms": 1.37, "density_g_per_cm3": 5.47, "volume_Å3_per_atom": 15.74, "magnetic_order": "ferromagnetic", "kind_of_order_is_decided_in_this_method": false, "net_moment_μB_per_formula_unit": 1.63, "dimensions_of_bonding": 2, "is_polar": false, "nearest_neighbours_Å": {"Fe–B": 2.09, "Y–B": 2.74}, "neighbours": {"Y": "4 B at 2.74 Å, 4 Fe at 3.00 Å and 4 Y at 3.43 Å", "Fe": "4 B at 2.09 Å, 4 Fe at 2.43 Å and 4 Y at 3.00 Å [FeB₄ tetrahedron]", "B": "4 Fe at 2.09 Å and 4 Y at 2.74 Å [BFe₄Y₄ square antiprism]"}, "lowest_mixture_of_other_formulas": [{"formula": "YB2", "space_group": "P6/mmm", "share_of_atoms": 0.464, "formation_energy_eV_per_atom": -0.653, "structure_is_from": "the Materials Project"}, {"formula": "Y2Fe14B", "space_group": "P4_2/mnm", "share_of_atoms": 0.405, "formation_energy_eV_per_atom": -0.087, "structure_is_from": "the Materials Project"}, {"formula": "Y", "share_of_atoms": 0.131}], "energy_above_that_mixture_meV_per_atom": 19}, "structure": {"origin_choice": 2, "cell": {"a": 3.433, "c": 8.01}, "sites": [["Y", "2c", 0.25, 0.25, 0.3078], ["Fe", "2a", 0.75, 0.25, 0], ["B", "2c", 0.25, 0.25, 0.8516]], "relaxed_in": "r²SCAN+rVV10", "before_relaxation": {"source": "a calculated one, made by putting other elements into a structure from the Materials Project or the Crystallography Open Database and relaxing it with the learned potential PET-OMat", "space_group": "P4/nmm", "origin_choice": 2, "cell": {"a": 3.615, "c": 7.459}, "sites": [["Y", "2c", 0.25, 0.25, 0.2979], ["Fe", "2a", 0.75, 0.25, 0], ["B", "2c", 0.25, 0.25, 0.8799]]}}, "notes_on_the_results": {"notes": ["Another state ties with parallel spins, which are shown by convention.", "The strongest bonds, judged by their lengths, form layers, and the shortest contact between those is Y–Y at 3.92 Å.", "The formation energy is relative to hcp Y (ferromagnetic in r²SCAN+rVV10, unlike the real metal; the moments lower that metal by about 40 meV per Y atom), ferromagnetic bcc Fe and α-rhombohedral B.", "The relaxed crystal is itself among the listed phases, one from Alexandria.", "The magnetic order is undecided, since the lowest states are too close to rank with confidence."]}, "run_times": {"relaxation_and_ground_state": ["r²SCAN+rVV10 single point, 21 runs: from 7 s (6 atoms, 300 k-points, light settings) to 20 s (12 atoms, 200 k-points, spin-polarised, light settings) on 4 vCPUs (AMD EPYC), summing to 4.2 min.", "r²SCAN+rVV10 single point, 14 runs (spin-polarised): from 8 s (12 atoms, 147 k-points, light settings) to 44 s (24 atoms, 250 k-points) on 16 vCPUs (AMD EPYC), summing to 3.8 min.", "r²SCAN+rVV10 relaxation, 5 runs (spin-polarised): from 12 s (6 atoms, 384 k-points, 8 steps) to 37 s (12 atoms, 480 k-points, 5 steps) on 16 vCPUs (AMD EPYC), summing to 2.5 min.", "r²SCAN+rVV10 single point with band energies (6 atoms, 968 k-points, bands at 234 k-points, spin-polarised): 9 s on 16 vCPUs (AMD EPYC).", "Together these used 2.0 vCPU-hours."]}}